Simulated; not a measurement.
{"formula": "Ca4Ti3O10", "space_group": "Pbca", "property": "surface energy and band edges", "of": {"face": "(0 0 1)", "termination": "O, with Ca at 0.20 Å beneath it as cut"}, "method": {"name": "r²SCAN on a slab, with HSE06 for the band edges that are marked so", "program": "dft", "known_error": "In our tests on ten faces, ionisation energies were on average 0.4 eV off in HSE06 and 0.8 in r²SCAN, and up to 1.1 and 1.7 too low (MgO), and seven faces' affinities 0.3 and 0.4 eV off on average, and up to 0.9 and 1.2; the surface energy is untested."}, "notes": ["The cut breaks 13.6 Ca–O (2.29 Å) bonds per nm², for the two new faces together.", "The slab is bare and stoichiometric. A learned potential (PET-OMat) chose its cut and starting positions, from which r²SCAN relaxed it, with its middle held. A reconstruction may have been missed.", "The remaining notes are on the crystal's structure and ground state.", "The gap in r²SCAN is typically 20 to 30% too narrow, by our tests."], "values": {"surface_energy_J_per_m2": 0.92, "ionisation_energy_eV": 4.55, "electron_affinity_eV": 1.68, "ionisation_energy_hse06_eV": 5.24, "electron_affinity_hse06_eV": 1.22, "gap_at_face_eV": 2.87, "tensile_surface_stress_averaged_over_directions_N_per_m": 0.6, "outer_atoms_move_out_from_slab_middle_A": {"O": -0.02}}, "structure": {"cell": {"a": 5.392, "b": 5.453, "c": 27.007}, "sites": [["Ca", "8c", 0.0056, 0.0391, 0.4304], ["Ca", "8c", 0.0073, 0.5408, 0.7949], ["Ti", "4a", 0, 0, 0], ["Ti", "8c", 0.0005, 0.0082, 0.8578], ["O", "8c", 0.0644, 0.5193, 0.2877], ["O", "8c", 0.0736, 0.5175, 0.5704], ["O", "8c", 0.2104, 0.7125, 0.1512], ["O", "8c", 0.2107, 0.7081, 0.8692], ["O", "8c", 0.2093, 0.7095, 0.9891]], "relaxed_in": "r²SCAN", "starting_structure": "a calculated one from the Materials Project", "slab": {"atoms": 136, "thickness_A": 54.0, "surface_cell": {"a": 5.39, "b": 5.45, "gamma": 90.0}}}, "ground_state": {"method": "r²SCAN", "program": "dft", "energy_above_hull_meV_per_atom": 7, "magnetic_order": "none"}, "run_times": {"this_property": ["The learned potential PET-OMat, first guess at the structure, which DFT may not use (68 atoms): 16 s on 4 vCPUs (AMD EPYC).", "The learned potential PET-OMat, screening and relaxations of candidate slabs, 6 runs: from 7 s (at most 128 atoms) to 6.2 min (at most 200 atoms, 4 faces) on 16 vCPUs, summing to 16 min.", "r²SCAN relaxation in a fixed cell, 6 runs (cell with vacuum): from 30 s (68 atoms, 9 k-points, 7 steps) to 2.0 min (204 atoms, 3 k-points, 7 steps) on 16 vCPUs (AMD EPYC), summing to 8.2 min.", "r²SCAN single point, 12 runs: from 14 s (68 atoms, 16 k-points) to 2.1 min (204 atoms, 4 k-points, cell with vacuum) on 16 vCPUs (AMD EPYC), summing to 10 min.", "r²SCAN single point with band energies, 4 runs: from 15 s (68 atoms, 18 k-points, bands at 1 k-point) to 5.9 min (204 atoms, 4 k-points, bands at 13 k-points, cell with vacuum) on 16 vCPUs (AMD EPYC), summing to 15 min.", "HSE06 single point with band energies (68 atoms, 12 k-points, bands at 2 k-points): 69 s on 32 vCPUs (AMD EPYC).", "HSE06 single point, 3 runs (cell with vacuum): from 1.9 min (68 atoms, 9 k-points) to 6.2 min (136 atoms, 3 k-points) on 16 vCPUs (AMD EPYC), summing to 13 min.", "Together these used 18 vCPU-hours.", "These runs were for 3 cuts of its faces together."]}}